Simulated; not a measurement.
{"material": "amorphous Nb₀.₉B₀.₁O₂.₄ on 4H-SiC", "family": "amorphous insulators on GaN and silicon carbide", "design": {"channel": "4H-SiC", "host": "Nb", "guest": "B", "share": 0.1, "nitrogen": 0}, "what": "one periodic stack of amorphous Nb₀.₉B₀.₁O₂.₄ and 4H-SiC(0001), with two interfaces", "formula": "Nb25B3C120H24O79Si120", "method": "Quenched from the melt with the learned potential PET-MAD, and partly relaxed in r²SCAN with the channel's inner planes held. The barriers use this stack's line-up, HSE06 edges for the channel, and dielectric-dependent PBE0 edges for the vibrating glass. The channel is two mirrored halves, whose backs are capped with hydrogen and face each other across a gap.", "check_against_measurements": {"summary": "Barriers for holes were compared with 18 photoemission values from three groups, mostly of simple oxides on GaN. A change of insulator within one group's values was 0.63 eV off, against 1.03 eV for predicting no change, but among the metal oxides alone it was hardly better than predicting no change. Barriers for electrons failed the same check (1.6 eV off, no better than no change), and oxynitrides, the interface's own dipole and the other properties are unchecked.", "properties": {"barrier for holes": {"bar": "missed, with an error in a change of 0.63 eV, where 0.5 was allowed and predicting no change gives 1.03", "least_change_taken_as_resolved": "0.65 eV"}}, "failed": {"barrier for electrons": "an error in a change of 1.63 eV, against a bar of 0.50 and 1.60 for predicting no change"}}, "known_limit": "Against 12 measured cases on GaN and SiC, ten of this method's conduction edges were within about 0.8 eV, as often high as low. MgO's was about 3 eV too low, and that of an oxide of Al and Ti 1.5 eV too high. So a change in the barrier for electrons between insulators was no better than predicting none.", "caveats": ["By our own rule, a cell is partly crystallised if its cations' strongest Bragg peak is over half a perfect crystal's. Glassy ones have 0.15 to 0.4 of it, and some lie between.", "The hybrid's gaps of these glasses can miss those of real films by about 2 eV either way. Silica's is 9.9 eV against a measured 8.9 (Afanas'ev and Stesmans, 2000), and MgO's barriers on GaN are 2.3 eV for holes and 0.1 for electrons, against a measured 1.2 and 2.8 (Supardan and colleagues, 2019)."], "quench_ps": 13.8, "partly_crystallised": false, "strongest_bragg_peak_of_the_cations": 0.335, "barriers_ev": {"electrons": 0.153, "holes": 2.04}, "r2scan_gap_at_one_k_point_ev": 1.996, "largest_force_left_ev_angstrom": 0.164, "structure_from_learned_potential": {"lattice_angstrom": [[9.228, 5.328, 0.0], [-9.228, 5.328, 0.0], [0.0, 0.0, 53.239]], "sites_fractional": [["Si", 0.0036, 0.5004, 0.514], ["Si", 0.1633, 0.8297, 0.5136], ["Si", 0.9966, 0.9992, 0.5152], ["Si", 0.1666, 0.3356, 0.5151], ["Si", 0.3365, 0.6674, 0.5145], ["Si", 0.3299, 0.1622, 0.5161], ["Si", 0.5037, 0.5018, 0.5154], ["Si", 0.6649, 0.832, 0.5143], ["Si", 0.5027, 0.9999, 0.5155], ["Si", 0.6661, 0.3334, 0.5144], ["Si", 0.8352, 0.6659, 0.5161], ["Si", 0.8314, 0.1666, 0.5141], ["C", 0.1695, 0.6662, 0.5023], ["C", 0.3339, 0.9985, 0.5039], ["C", 0.1654, 0.1665, 0.5041], ["C", 0.3361, 0.4999, 0.5033], ["C", 0.5003, 0.8339, 0.5026], ["C", 0.4975, 0.3318, 0.5039], ["C", 0.6692, 0.6667, 0.5034], ["C", 0.8316, 0.9993, 0.503], ["C", 0.6653, 0.1674, 0.5028], ["C", 0.8347, 0.5, 0.5034], ["C", 0.9976, 0.8334, 0.503], ["C", 0.9996, 0.3322, 0.5027], ["Si", 0.1674, 0.6666, 0.4672], ["Si", 0.3338, 0.9999, 0.4679], ["Si", 0.1664, 0.1666, 0.468], ["Si", 0.334, 0.4999, 0.4676], ["Si", 0.4998, 0.8335, 0.4674], ["Si", 0.499, 0.333, 0.4678], ["Si", 0.6673, 0.6667, 0.4677], ["Si", 0.8331, 0.9997, 0.4675], ["Si", 0.6662, 0.1668, 0.4674], ["Si", 0.8336, 0.5002, 0.4677], ["Si", 0.9989, 0.8332, 0.4676], ["Si", 0.9999, 0.333, 0.4674], ["C", 0.1667, 0.5, 0.4557], ["C", 0.3333, 0.8333, 0.4557], ["C", 0.1667, 1.0, 0.4557], ["C", 0.3333, 0.3333, 0.4557], ["C", 0.5, 0.6667, 0.4557], ["C", 0.5, 0.1667, 0.4557], ["C", 0.6667, 0.5, 0.4557], ["C", 0.8333, 0.8333, 0.4557], ["C", 0.6667, 1.0, 0.4557], ["C", 0.8333, 0.3333, 0.4557], ["C", 0.0, 0.6667, 0.4557], ["C", 0.0, 0.1667, 0.4557], ["Si", 0.1667, 0.5, 0.4202], ["Si", 0.3333, 0.8333, 0.4202], ["Si", 0.1667, 1.0, 0.4202], ["Si", 0.3333, 0.3333, 0.4202], ["Si", 0.5, 0.6667, 0.4202], ["Si", 0.5, 0.1667, 0.4202], ["Si", 0.6667, 0.5, 0.4202], ["Si", 0.8333, 0.8333, 0.4202], ["Si", 0.6667, 1.0, 0.4202], ["Si", 0.8333, 0.3333, 0.4202], ["Si", 0.0, 0.6667, 0.4202], ["Si", 0.0, 0.1667, 0.4202], ["C", 0.1667, 0.6667, 0.4083], ["C", 0.3333, 0.0, 0.4083], ["C", 0.1667, 0.1667, 0.4083], ["C", 0.3333, 0.5, 0.4083], ["C", 0.5, 0.8333, 0.4083], ["C", 0.5, 0.3333, 0.4083], ["C", 0.6667, 0.6667, 0.4083], ["C", 0.8333, 0.0, 0.4083], ["C", 0.6667, 0.1667, 0.4083], ["C", 0.8333, 0.5, 0.4083], ["C", 0.0, 0.8333, 0.4083], ["C", 0.0, 0.3333, 0.4083], ["Si", 0.1667, 0.6667, 0.3728], ["Si", 0.3333, 0.0, 0.3728], ["Si", 0.1667, 0.1667, 0.3728], ["Si", 0.3333, 0.5, 0.3728], ["Si", 0.5, 0.8333, 0.3728], ["Si", 0.5, 0.3333, 0.3728], ["Si", 0.6667, 0.6667, 0.3728], ["Si", 0.8333, 0.0, 0.3728], ["Si", 0.6667, 0.1667, 0.3728], ["Si", 0.8333, 0.5, 0.3728], ["Si", 0.0, 0.8333, 0.3728], ["Si", 0.0, 0.3333, 0.3728], ["C", 1.0, 0.5, 0.3611], ["C", 0.1667, 0.8333, 0.3611], ["C", 0.0, 0.0, 0.3611], ["C", 0.1667, 0.3333, 0.3611], ["C", 0.3333, 0.6667, 0.3611], ["C", 0.3333, 0.1667, 0.3611], ["C", 0.5, 0.5, 0.3611], ["C", 0.6667, 0.8333, 0.3611], ["C", 0.5, 1.0, 0.3611], ["C", 0.6667, 0.3333, 0.3611], ["C", 0.8333, 0.6667, 0.3611], ["C", 0.8333, 0.1667, 0.3611], ["Si", 1.0, 0.5, 0.3256], ["Si", 0.1667, 0.8333, 0.3256], ["Si", 0.0, 0.0, 0.3256], ["Si", 0.1667, 0.3333, 0.3256], ["Si", 0.3333, 0.6667, 0.3256], ["Si", 0.3333, 0.1667, 0.3256], ["Si", 0.5, 0.5, 0.3256], ["Si", 0.6667, 0.8333, 0.3256], ["Si", 0.5, 1.0, 0.3256], ["Si", 0.6667, 0.3333, 0.3256], ["Si", 0.8333, 0.6667, 0.3256], ["Si", 0.8333, 0.1667, 0.3256], ["C", 0.1667, 0.6667, 0.3137], ["C", 0.3333, 0.0, 0.3137], ["C", 0.1667, 0.1667, 0.3137], ["C", 0.3333, 0.5, 0.3137], ["C", 0.5, 0.8333, 0.3137], ["C", 0.5, 0.3333, 0.3137], ["C", 0.6667, 0.6667, 0.3137], ["C", 0.8333, 0.0, 0.3137], ["C", 0.6667, 0.1667, 0.3137], ["C", 0.8333, 0.5, 0.3137], ["C", 0.0, 0.8333, 0.3137], ["C", 0.0, 0.3333, 0.3137], ["H", 0.1667, 0.6667, 0.2936], ["H", 0.3333, 0.0, 0.2936], ["H", 0.1667, 0.1667, 0.2936], ["H", 0.3333, 0.5, 0.2936], ["H", 0.5, 0.8333, 0.2936], ["H", 0.5, 0.3333, 0.2936], ["H", 0.6667, 0.6667, 0.2936], ["H", 0.8333, 0.0, 0.2936], ["H", 0.6667, 0.1667, 0.2936], ["H", 0.8333, 0.5, 0.2936], ["H", 0.0, 0.8333, 0.2936], ["H", 0.0, 0.3333, 0.2936], ["Si", 0.9997, 0.5024, 0.0004], ["Si", 0.169, 0.8366, 0.9993], ["Si", 0.999, 0.0054, 0.9985], ["Si", 0.1683, 0.3325, 0.9993], ["Si", 0.3293, 0.6667, 0.0001], ["Si", 0.3272, 0.1646, 0.0012], ["Si", 0.501, 0.5046, 0.0006], ["Si", 0.6664, 0.8348, 0.0006], ["Si", 0.4963, 0.0056, 0.9997], ["Si", 0.6701, 0.3364, 0.0], ["Si", 0.831, 0.6663, 0.9996], ["Si", 0.8285, 0.1627, 0.9992], ["C", 0.1648, 0.6684, 0.0122], ["C", 0.3311, 0.0008, 0.0127], ["C", 0.1638, 0.1674, 0.0126], ["C", 0.3321, 0.5011, 0.0117], ["C", 0.4983, 0.8361, 0.0107], ["C", 0.4995, 0.3341, 0.0109], ["C", 0.6675, 0.6694, 0.0125], ["C", 0.832, 0.0004, 0.012], ["C", 0.6658, 0.1681, 0.0117], ["C", 0.8341, 0.5025, 0.0123], ["C", 0.9996, 0.8358, 0.0101], ["C", 0.9986, 0.3327, 0.0103], ["Si", 0.1662, 0.6671, 0.0473], ["Si", 0.3327, 0.9998, 0.0476], ["Si", 0.1657, 0.1665, 0.0474], ["Si", 0.3328, 0.5, 0.0471], ["Si", 0.4997, 0.834, 0.0469], ["Si", 0.5, 0.3334, 0.047], ["Si", 0.6673, 0.6674, 0.0475], ["Si", 0.8334, 0.0001, 0.0472], ["Si", 0.6666, 0.1668, 0.0471], ["Si", 0.8336, 0.5007, 0.0474], ["Si", 0.0, 0.8341, 0.0464], ["Si", 0.9997, 0.3329, 0.0466], ["C", 0.1667, 0.5, 0.059], ["C", 0.3333, 0.8333, 0.059], ["C", 0.1667, 1.0, 0.059], ["C", 0.3333, 0.3333, 0.059], ["C", 0.5, 0.6667, 0.059], ["C", 0.5, 0.1667, 0.059], ["C", 0.6667, 0.5, 0.059], ["C", 0.8333, 0.8333, 0.059], ["C", 0.6667, 1.0, 0.059], ["C", 0.8333, 0.3333, 0.059], ["C", 0.0, 0.6667, 0.059], ["C", 0.0, 0.1667, 0.059], ["Si", 0.1667, 0.5, 0.0946], ["Si", 0.3333, 0.8333, 0.0946], ["Si", 0.1667, 1.0, 0.0946], ["Si", 0.3333, 0.3333, 0.0946], ["Si", 0.5, 0.6667, 0.0946], ["Si", 0.5, 0.1667, 0.0946], ["Si", 0.6667, 0.5, 0.0946], ["Si", 0.8333, 0.8333, 0.0946], ["Si", 0.6667, 1.0, 0.0946], ["Si", 0.8333, 0.3333, 0.0946], ["Si", 0.0, 0.6667, 0.0946], ["Si", 0.0, 0.1667, 0.0946], ["C", 0.1667, 0.6667, 0.1064], ["C", 0.3333, 0.0, 0.1064], ["C", 0.1667, 0.1667, 0.1064], ["C", 0.3333, 0.5, 0.1064], ["C", 0.5, 0.8333, 0.1064], ["C", 0.5, 0.3333, 0.1064], ["C", 0.6667, 0.6667, 0.1064], ["C", 0.8333, 0.0, 0.1064], ["C", 0.6667, 0.1667, 0.1064], ["C", 0.8333, 0.5, 0.1064], ["C", 0.0, 0.8333, 0.1064], ["C", 0.0, 0.3333, 0.1064], ["Si", 0.1667, 0.6667, 0.1419], ["Si", 0.3333, 0.0, 0.1419], ["Si", 0.1667, 0.1667, 0.1419], ["Si", 0.3333, 0.5, 0.1419], ["Si", 0.5, 0.8333, 0.1419], ["Si", 0.5, 0.3333, 0.1419], ["Si", 0.6667, 0.6667, 0.1419], ["Si", 0.8333, 0.0, 0.1419], ["Si", 0.6667, 0.1667, 0.1419], ["Si", 0.8333, 0.5, 0.1419], ["Si", 0.0, 0.8333, 0.1419], ["Si", 0.0, 0.3333, 0.1419], ["C", 1.0, 0.5, 0.1536], ["C", 0.1667, 0.8333, 0.1536], ["C", 0.0, 0.0, 0.1536], ["C", 0.1667, 0.3333, 0.1536], ["C", 0.3333, 0.6667, 0.1536], ["C", 0.3333, 0.1667, 0.1536], ["C", 0.5, 0.5, 0.1536], ["C", 0.6667, 0.8333, 0.1536], ["C", 0.5, 1.0, 0.1536], ["C", 0.6667, 0.3333, 0.1536], ["C", 0.8333, 0.6667, 0.1536], ["C", 0.8333, 0.1667, 0.1536], ["Si", 1.0, 0.5, 0.1892], ["Si", 0.1667, 0.8333, 0.1892], ["Si", 0.0, 0.0, 0.1892], ["Si", 0.1667, 0.3333, 0.1892], ["Si", 0.3333, 0.6667, 0.1892], ["Si", 0.3333, 0.1667, 0.1892], ["Si", 0.5, 0.5, 0.1892], ["Si", 0.6667, 0.8333, 0.1892], ["Si", 0.5, 1.0, 0.1892], ["Si", 0.6667, 0.3333, 0.1892], ["Si", 0.8333, 0.6667, 0.1892], ["Si", 0.8333, 0.1667, 0.1892], ["C", 0.1667, 0.6667, 0.201], ["C", 0.3333, 0.0, 0.201], ["C", 0.1667, 0.1667, 0.201], ["C", 0.3333, 0.5, 0.201], ["C", 0.5, 0.8333, 0.201], ["C", 0.5, 0.3333, 0.201], ["C", 0.6667, 0.6667, 0.201], ["C", 0.8333, 0.0, 0.201], ["C", 0.6667, 0.1667, 0.201], ["C", 0.8333, 0.5, 0.201], ["C", 0.0, 0.8333, 0.201], ["C", 0.0, 0.3333, 0.201], ["H", 0.1667, 0.6667, 0.2211], ["H", 0.3333, 0.0, 0.2211], ["H", 0.1667, 0.1667, 0.2211], ["H", 0.3333, 0.5, 0.2211], ["H", 0.5, 0.8333, 0.2211], ["H", 0.5, 0.3333, 0.2211], ["H", 0.6667, 0.6667, 0.2211], ["H", 0.8333, 0.0, 0.2211], ["H", 0.6667, 0.1667, 0.2211], ["H", 0.8333, 0.5, 0.2211], ["H", 0.0, 0.8333, 0.2211], ["H", 0.0, 0.3333, 0.2211], ["O", 0.9961, 0.026, 0.9682], ["O", 0.6122, 0.0757, 0.8744], ["Nb", 0.6695, 0.5912, 0.6652], ["O", 0.5725, 0.3896, 0.6568], ["O", 0.226, 0.9967, 0.8264], ["O", 0.8011, 0.8344, 0.9304], ["O", 0.4305, 0.261, 0.9341], ["O", 0.4269, 0.4609, 0.8802], ["Nb", 0.6583, 0.6666, 0.9463], ["O", 0.0974, 0.1306, 0.5825], ["O", 0.6479, 0.8279, 0.5452], ["O", 0.3172, 0.8487, 0.9273], ["O", 0.6623, 0.3926, 0.6075], ["O", 0.4564, 0.3248, 0.5831], ["O", 0.8132, 0.6484, 0.9686], ["O", 0.7282, 0.5483, 0.7593], ["O", 0.1368, 0.8074, 0.5434], ["O", 0.6602, 0.9806, 0.9208], ["O", 0.0022, 0.3558, 0.5906], ["O", 0.5073, 0.593, 0.9222], ["O", 0.3084, 0.6617, 0.9697], ["O", 0.3306, 0.5393, 0.586], ["O", 0.6981, 0.3516, 0.9697], ["Nb", 0.8499, 0.6467, 0.7303], ["Nb", 0.1624, 0.9152, 0.8567], ["O", 0.8437, 0.0065, 0.5801], ["O", 0.8185, 0.3818, 0.8555], ["O", 0.7555, 0.5222, 0.8039], ["O", 0.0015, 0.6365, 0.9299], ["O", 0.597, 0.3429, 0.8883], ["Nb", 0.942, 0.6083, 0.82], ["O", 0.7531, 0.7286, 0.7885], ["O", 0.0317, 0.0429, 0.7957], ["Nb", 0.4966, 0.4021, 0.9096], ["O", 0.9124, 0.7674, 0.5972], ["O", 0.1827, 0.9233, 0.5846], ["O", 0.2935, 0.2899, 0.8192], ["O", 0.9855, 0.994, 0.546], ["O", 0.3169, 0.1456, 0.5466], ["B", 0.7408, 0.5953, 0.7837], ["O", 0.0237, 0.5091, 0.5445], ["O", 0.1861, 0.0311, 0.9295], ["O", 0.032, 0.4941, 0.825], ["O", 0.9307, 0.8414, 0.7424], ["O", 0.7986, 0.3439, 0.9195], ["O", 0.9882, 0.1459, 0.9274], ["Nb", 0.1369, 0.1346, 0.8254], ["O", 0.4814, 0.0255, 0.9695], ["Nb", 0.3581, 0.0429, 0.944], ["O", 0.1365, 0.6487, 0.5855], ["O", 0.751, 0.6867, 0.6324], ["O", 0.1801, 0.3222, 0.9688], ["O", 0.6582, 0.3424, 0.5455], ["O", 0.4328, 0.7418, 0.8908], ["B", 0.9715, 0.0431, 0.5692], ["O", 0.1888, 0.841, 0.9685], ["O", 0.8167, 0.1567, 0.5446], ["O", 0.2078, 0.5548, 0.9227], ["O", 0.5261, 0.0048, 0.5462], ["Nb", 0.1815, 0.6744, 0.9448], ["O", 0.5272, 0.5215, 0.5467], ["O", 0.1812, 0.4915, 0.8697], ["O", 0.299, 0.1428, 0.971], ["O", 0.001, 0.5153, 0.9692], ["O", 0.9854, 0.6073, 0.7306], ["Nb", 0.735, 0.2709, 0.8844], ["O", 0.5177, 0.5302, 0.9705], ["Nb", 0.4731, 0.9374, 0.8971], ["O", 0.7776, 0.62, 0.6958], ["O", 0.4044, 0.45, 0.6258], ["Nb", 0.8284, 0.3485, 0.6054], ["Nb", 0.8072, 0.0105, 0.942], ["O", 0.7857, 0.9881, 0.7645], ["Nb", 0.6532, 0.4607, 0.5714], ["O", 0.8371, 0.6548, 0.5472], ["B", 0.7784, 0.7045, 0.6075], ["Nb", 0.4705, 0.3343, 0.6245], ["Nb", 0.1694, 0.193, 0.9417], ["Nb", 0.8313, 0.477, 0.944], ["O", 0.6574, 0.6393, 0.5896], ["O", 0.1054, 0.0483, 0.8623], ["O", 0.911, 0.2629, 0.8833], ["Nb", 0.0048, 0.3652, 0.8528], ["O", 0.4983, 0.0946, 0.9176], ["O", 0.8091, 0.1376, 0.9688], ["O", 0.2677, 0.3427, 0.9163], ["O", 0.3168, 0.1426, 0.6179], ["O", 0.0395, 0.733, 0.7975], ["Nb", 0.2653, 0.1177, 0.5823], ["Nb", 0.5026, 0.6726, 0.5706], ["O", 0.8575, 0.5127, 0.5814], ["O", 0.5459, 0.8395, 0.5874], ["Nb", 0.8846, 0.9096, 0.7727], ["O", 0.6936, 0.5235, 0.9275], ["O", 0.8687, 0.3692, 0.6365], ["Nb", 0.1473, 0.4848, 0.5697], ["O", 0.1627, 0.3539, 0.5457], ["O", 0.5433, 0.6349, 0.6738], ["O", 0.3456, 0.6597, 0.5455], ["O", 0.3123, 0.9163, 0.877], ["Nb", 0.3199, 0.5385, 0.8952], ["O", 0.6739, 0.8323, 0.9693], ["Nb", 0.0241, 0.7218, 0.5728], ["O", 0.6911, 0.1516, 0.5943], ["O", 0.0138, 0.2197, 0.8365], ["O", 0.9992, 0.7303, 0.8506], ["Nb", 0.6792, 0.0229, 0.5692]]}, "structure_after_r2scan": {"lattice_angstrom": [[9.228, 5.328, 0.0], [-9.228, 5.328, 0.0], [0.0, 0.0, 53.239]], "sites_fractional": [["Si", 0.0036, 0.5016, 0.514], ["Si", 0.1644, 0.8313, 0.5134], ["Si", 0.9966, 0.9992, 0.5151], ["Si", 0.1662, 0.3358, 0.5148], ["Si", 0.3364, 0.6679, 0.5142], ["Si", 0.33, 0.1633, 0.5163], ["Si", 0.504, 0.5021, 0.5151], ["Si", 0.6651, 0.8325, 0.514], ["Si", 0.5027, 0.0002, 0.5152], ["Si", 0.6665, 0.334, 0.5142], ["Si", 0.8357, 0.6661, 0.5156], ["Si", 0.8317, 0.1669, 0.514], ["C", 0.1697, 0.6672, 0.5023], ["C", 0.3344, 0.9996, 0.5039], ["C", 0.1653, 0.1669, 0.5041], ["C", 0.3359, 0.5001, 0.5032], ["C", 0.5002, 0.8341, 0.5025], ["C", 0.4978, 0.3321, 0.5038], ["C", 0.6695, 0.6673, 0.5032], ["C", 0.8319, 0.9997, 0.5028], ["C", 0.6658, 0.168, 0.5028], ["C", 0.8348, 0.5001, 0.5031], ["C", 0.9984, 0.8342, 0.5029], ["C", 0.9994, 0.333, 0.5027], ["Si", 0.1676, 0.6667, 0.4672], ["Si", 0.3339, 0.0001, 0.4679], ["Si", 0.1664, 0.1667, 0.468], ["Si", 0.334, 0.4998, 0.4676], ["Si", 0.4996, 0.8335, 0.4673], ["Si", 0.499, 0.3329, 0.4679], ["Si", 0.6675, 0.6668, 0.4676], ["Si", 0.8331, 0.9997, 0.4674], ["Si", 0.6663, 0.1669, 0.4674], ["Si", 0.8336, 0.5, 0.4675], ["Si", 0.999, 0.8333, 0.4675], ["Si", 0.9997, 0.3331, 0.4674], ["C", 0.1667, 0.5, 0.4557], ["C", 0.3333, 0.8333, 0.4557], ["C", 0.1667, 1.0, 0.4557], ["C", 0.3333, 0.3333, 0.4557], ["C", 0.5, 0.6667, 0.4557], ["C", 0.5, 0.1667, 0.4557], ["C", 0.6667, 0.5, 0.4557], ["C", 0.8333, 0.8333, 0.4557], ["C", 0.6667, 1.0, 0.4557], ["C", 0.8333, 0.3333, 0.4557], ["C", 0.0, 0.6667, 0.4557], ["C", 0.0, 0.1667, 0.4557], ["Si", 0.1667, 0.5, 0.4202], ["Si", 0.3333, 0.8333, 0.4202], ["Si", 0.1667, 1.0, 0.4202], ["Si", 0.3333, 0.3333, 0.4202], ["Si", 0.5, 0.6667, 0.4202], ["Si", 0.5, 0.1667, 0.4202], ["Si", 0.6667, 0.5, 0.4202], ["Si", 0.8333, 0.8333, 0.4202], ["Si", 0.6667, 1.0, 0.4202], ["Si", 0.8333, 0.3333, 0.4202], ["Si", 0.0, 0.6667, 0.4202], ["Si", 0.0, 0.1667, 0.4202], ["C", 0.1667, 0.6667, 0.4083], ["C", 0.3333, 0.0, 0.4083], ["C", 0.1667, 0.1667, 0.4083], ["C", 0.3333, 0.5, 0.4083], ["C", 0.5, 0.8333, 0.4083], ["C", 0.5, 0.3333, 0.4083], ["C", 0.6667, 0.6667, 0.4083], ["C", 0.8333, 0.0, 0.4083], ["C", 0.6667, 0.1667, 0.4083], ["C", 0.8333, 0.5, 0.4083], ["C", 0.0, 0.8333, 0.4083], ["C", 0.0, 0.3333, 0.4083], ["Si", 0.1667, 0.6667, 0.3728], ["Si", 0.3333, 0.0, 0.3728], ["Si", 0.1667, 0.1667, 0.3728], ["Si", 0.3333, 0.5, 0.3728], ["Si", 0.5, 0.8333, 0.3728], ["Si", 0.5, 0.3333, 0.3728], ["Si", 0.6667, 0.6667, 0.3728], ["Si", 0.8333, 0.0, 0.3728], ["Si", 0.6667, 0.1667, 0.3728], ["Si", 0.8333, 0.5, 0.3728], ["Si", 0.0, 0.8333, 0.3728], ["Si", 0.0, 0.3333, 0.3728], ["C", 1.0, 0.5, 0.3611], ["C", 0.1667, 0.8333, 0.3611], ["C", 0.0, 0.0, 0.3611], ["C", 0.1667, 0.3333, 0.3611], ["C", 0.3333, 0.6667, 0.3611], ["C", 0.3333, 0.1667, 0.3611], ["C", 0.5, 0.5, 0.3611], ["C", 0.6667, 0.8333, 0.3611], ["C", 0.5, 1.0, 0.3611], ["C", 0.6667, 0.3333, 0.3611], ["C", 0.8333, 0.6667, 0.3611], ["C", 0.8333, 0.1667, 0.3611], ["Si", 1.0, 0.5, 0.3256], ["Si", 0.1667, 0.8333, 0.3256], ["Si", 0.0, 0.0, 0.3256], ["Si", 0.1667, 0.3333, 0.3256], ["Si", 0.3333, 0.6667, 0.3256], ["Si", 0.3333, 0.1667, 0.3256], ["Si", 0.5, 0.5, 0.3256], ["Si", 0.6667, 0.8333, 0.3256], ["Si", 0.5, 1.0, 0.3256], ["Si", 0.6667, 0.3333, 0.3256], ["Si", 0.8333, 0.6667, 0.3256], ["Si", 0.8333, 0.1667, 0.3256], ["C", 0.1667, 0.6667, 0.3137], ["C", 0.3333, 0.0, 0.3137], ["C", 0.1667, 0.1667, 0.3137], ["C", 0.3333, 0.5, 0.3137], ["C", 0.5, 0.8333, 0.3137], ["C", 0.5, 0.3333, 0.3137], ["C", 0.6667, 0.6667, 0.3137], ["C", 0.8333, 0.0, 0.3137], ["C", 0.6667, 0.1667, 0.3137], ["C", 0.8333, 0.5, 0.3137], ["C", 0.0, 0.8333, 0.3137], ["C", 0.0, 0.3333, 0.3137], ["H", 0.1667, 0.6667, 0.2936], ["H", 0.3333, 0.0, 0.2936], ["H", 0.1667, 0.1667, 0.2936], ["H", 0.3333, 0.5, 0.2936], ["H", 0.5, 0.8333, 0.2936], ["H", 0.5, 0.3333, 0.2936], ["H", 0.6667, 0.6667, 0.2936], ["H", 0.8333, 0.0, 0.2936], ["H", 0.6667, 0.1667, 0.2936], ["H", 0.8333, 0.5, 0.2936], ["H", 0.0, 0.8333, 0.2936], ["H", 0.0, 0.3333, 0.2936], ["Si", 0.0009, 0.4998, 0.0007], ["Si", 0.17, 0.8341, 0.999], ["Si", 0.9988, 0.0018, 0.9991], ["Si", 0.1677, 0.3303, 0.9998], ["Si", 0.3301, 0.6644, 0.0003], ["Si", 0.3281, 0.1634, 0.0008], ["Si", 0.5013, 0.5026, 0.0005], ["Si", 0.6668, 0.8321, 0.0007], ["Si", 0.4972, 0.0038, 0.9998], ["Si", 0.6711, 0.3343, 0.0002], ["Si", 0.8321, 0.6636, 1.0], ["Si", 0.8289, 0.1603, 0.9995], ["C", 0.1657, 0.6667, 0.0122], ["C", 0.3316, 0.9995, 0.0124], ["C", 0.1644, 0.1651, 0.0125], ["C", 0.3327, 0.4991, 0.0117], ["C", 0.4991, 0.8344, 0.0106], ["C", 0.5002, 0.3324, 0.0106], ["C", 0.6681, 0.6672, 0.0125], ["C", 0.8322, 0.9979, 0.0121], ["C", 0.6662, 0.166, 0.0117], ["C", 0.835, 0.5005, 0.0124], ["C", 0.0006, 0.8333, 0.01], ["C", 0.9986, 0.3304, 0.0106], ["Si", 0.1663, 0.6669, 0.0473], ["Si", 0.3327, 0.9996, 0.0474], ["Si", 0.1659, 0.1661, 0.0474], ["Si", 0.3329, 0.4996, 0.0472], ["Si", 0.4998, 0.8338, 0.0469], ["Si", 0.5, 0.333, 0.0469], ["Si", 0.6673, 0.667, 0.0475], ["Si", 0.8333, 0.9996, 0.0473], ["Si", 0.6665, 0.1664, 0.0472], ["Si", 0.8338, 0.5003, 0.0475], ["Si", 0.0003, 0.8335, 0.0465], ["Si", 0.9996, 0.3324, 0.0468], ["C", 0.1667, 0.5, 0.059], ["C", 0.3333, 0.8333, 0.059], ["C", 0.1667, 1.0, 0.059], ["C", 0.3333, 0.3333, 0.059], ["C", 0.5, 0.6667, 0.059], ["C", 0.5, 0.1667, 0.059], ["C", 0.6667, 0.5, 0.059], ["C", 0.8333, 0.8333, 0.059], ["C", 0.6667, 1.0, 0.059], ["C", 0.8333, 0.3333, 0.059], ["C", 0.0, 0.6667, 0.059], ["C", 0.0, 0.1667, 0.059], ["Si", 0.1667, 0.5, 0.0946], ["Si", 0.3333, 0.8333, 0.0946], ["Si", 0.1667, 1.0, 0.0946], ["Si", 0.3333, 0.3333, 0.0946], ["Si", 0.5, 0.6667, 0.0946], ["Si", 0.5, 0.1667, 0.0946], ["Si", 0.6667, 0.5, 0.0946], ["Si", 0.8333, 0.8333, 0.0946], ["Si", 0.6667, 1.0, 0.0946], ["Si", 0.8333, 0.3333, 0.0946], ["Si", 0.0, 0.6667, 0.0946], ["Si", 0.0, 0.1667, 0.0946], ["C", 0.1667, 0.6667, 0.1064], ["C", 0.3333, 0.0, 0.1064], ["C", 0.1667, 0.1667, 0.1064], ["C", 0.3333, 0.5, 0.1064], ["C", 0.5, 0.8333, 0.1064], ["C", 0.5, 0.3333, 0.1064], ["C", 0.6667, 0.6667, 0.1064], ["C", 0.8333, 0.0, 0.1064], ["C", 0.6667, 0.1667, 0.1064], ["C", 0.8333, 0.5, 0.1064], ["C", 0.0, 0.8333, 0.1064], ["C", 0.0, 0.3333, 0.1064], ["Si", 0.1667, 0.6667, 0.1419], ["Si", 0.3333, 0.0, 0.1419], ["Si", 0.1667, 0.1667, 0.1419], ["Si", 0.3333, 0.5, 0.1419], ["Si", 0.5, 0.8333, 0.1419], ["Si", 0.5, 0.3333, 0.1419], ["Si", 0.6667, 0.6667, 0.1419], ["Si", 0.8333, 0.0, 0.1419], ["Si", 0.6667, 0.1667, 0.1419], ["Si", 0.8333, 0.5, 0.1419], ["Si", 0.0, 0.8333, 0.1419], ["Si", 0.0, 0.3333, 0.1419], ["C", 1.0, 0.5, 0.1536], ["C", 0.1667, 0.8333, 0.1536], ["C", 0.0, 0.0, 0.1536], ["C", 0.1667, 0.3333, 0.1536], ["C", 0.3333, 0.6667, 0.1536], ["C", 0.3333, 0.1667, 0.1536], ["C", 0.5, 0.5, 0.1536], ["C", 0.6667, 0.8333, 0.1536], ["C", 0.5, 1.0, 0.1536], ["C", 0.6667, 0.3333, 0.1536], ["C", 0.8333, 0.6667, 0.1536], ["C", 0.8333, 0.1667, 0.1536], ["Si", 1.0, 0.5, 0.1892], ["Si", 0.1667, 0.8333, 0.1892], ["Si", 0.0, 0.0, 0.1892], ["Si", 0.1667, 0.3333, 0.1892], ["Si", 0.3333, 0.6667, 0.1892], ["Si", 0.3333, 0.1667, 0.1892], ["Si", 0.5, 0.5, 0.1892], ["Si", 0.6667, 0.8333, 0.1892], ["Si", 0.5, 1.0, 0.1892], ["Si", 0.6667, 0.3333, 0.1892], ["Si", 0.8333, 0.6667, 0.1892], ["Si", 0.8333, 0.1667, 0.1892], ["C", 0.1667, 0.6667, 0.201], ["C", 0.3333, 0.0, 0.201], ["C", 0.1667, 0.1667, 0.201], ["C", 0.3333, 0.5, 0.201], ["C", 0.5, 0.8333, 0.201], ["C", 0.5, 0.3333, 0.201], ["C", 0.6667, 0.6667, 0.201], ["C", 0.8333, 0.0, 0.201], ["C", 0.6667, 0.1667, 0.201], ["C", 0.8333, 0.5, 0.201], ["C", 0.0, 0.8333, 0.201], ["C", 0.0, 0.3333, 0.201], ["H", 0.1667, 0.6667, 0.2211], ["H", 0.3333, 0.0, 0.2211], ["H", 0.1667, 0.1667, 0.2211], ["H", 0.3333, 0.5, 0.2211], ["H", 0.5, 0.8333, 0.2211], ["H", 0.5, 0.3333, 0.2211], ["H", 0.6667, 0.6667, 0.2211], ["H", 0.8333, 0.0, 0.2211], ["H", 0.6667, 0.1667, 0.2211], ["H", 0.8333, 0.5, 0.2211], ["H", 0.0, 0.8333, 0.2211], ["H", 0.0, 0.3333, 0.2211], ["O", 0.9946, 0.0179, 0.9685], ["O", 0.624, 0.0558, 0.8741], ["Nb", 0.6733, 0.6124, 0.6615], ["O", 0.5824, 0.4055, 0.6566], ["O", 0.2584, 0.9973, 0.8226], ["O", 0.8031, 0.8285, 0.9305], ["O", 0.4659, 0.2541, 0.9347], ["O", 0.4217, 0.4301, 0.8819], ["Nb", 0.6668, 0.6599, 0.9469], ["O", 0.0967, 0.1302, 0.5818], ["O", 0.6478, 0.8278, 0.5448], ["O", 0.3213, 0.8389, 0.927], ["O", 0.6723, 0.4025, 0.6078], ["O", 0.4665, 0.3273, 0.5829], ["O", 0.8167, 0.6438, 0.9688], ["O", 0.8349, 0.6045, 0.748], ["O", 0.1417, 0.8139, 0.5434], ["O", 0.6592, 0.9705, 0.9213], ["O", 0.0037, 0.3595, 0.5905], ["O", 0.5181, 0.5794, 0.9218], ["O", 0.3124, 0.6588, 0.9699], ["O", 0.3314, 0.5355, 0.5853], ["O", 0.702, 0.3469, 0.9698], ["Nb", 0.9193, 0.7319, 0.7195], ["Nb", 0.1901, 0.8944, 0.8513], ["O", 0.8421, 0.0048, 0.5798], ["O", 0.8345, 0.3558, 0.8569], ["O", 0.8511, 0.5357, 0.7905], ["O", 0.0063, 0.628, 0.9299], ["O", 0.6177, 0.3366, 0.8885], ["Nb", 0.0158, 0.5879, 0.8116], ["O", 0.854, 0.7541, 0.7827], ["O", 0.0791, 0.0734, 0.7926], ["Nb", 0.5125, 0.3895, 0.9102], ["O", 0.9207, 0.7796, 0.5945], ["O", 0.1933, 0.9299, 0.5849], ["O", 0.3147, 0.2932, 0.8252], ["O", 0.9823, 0.9902, 0.5457], ["O", 0.317, 0.1497, 0.5467], ["B", 0.8441, 0.6282, 0.7734], ["O", 0.0241, 0.5137, 0.5445], ["O", 0.1963, 0.0317, 0.9295], ["O", 0.042, 0.4367, 0.8242], ["O", 0.9561, 0.9086, 0.7357], ["O", 0.8092, 0.3307, 0.9206], ["O", 0.9852, 0.1357, 0.9277], ["Nb", 0.1626, 0.128, 0.8255], ["O", 0.4849, 0.0238, 0.9693], ["Nb", 0.3641, 0.0376, 0.9434], ["O", 0.1428, 0.6529, 0.5851], ["O", 0.7593, 0.7111, 0.6295], ["O", 0.174, 0.3166, 0.9693], ["O", 0.6611, 0.3442, 0.5454], ["O", 0.4349, 0.721, 0.8922], ["B", 0.9704, 0.0409, 0.5689], ["O", 0.1912, 0.8361, 0.9682], ["O", 0.8179, 0.1572, 0.5445], ["O", 0.2107, 0.5405, 0.924], ["O", 0.5264, 0.0048, 0.546], ["Nb", 0.1859, 0.6683, 0.9449], ["O", 0.5269, 0.5212, 0.5464], ["O", 0.1845, 0.4638, 0.872], ["O", 0.3009, 0.1437, 0.9703], ["O", 0.005, 0.5095, 0.9694], ["O", 0.0835, 0.7483, 0.7139], ["Nb", 0.7429, 0.2501, 0.8855], ["O", 0.5189, 0.5266, 0.9703], ["Nb", 0.4822, 0.9207, 0.8968], ["O", 0.8106, 0.6726, 0.6885], ["O", 0.4428, 0.4834, 0.6243], ["Nb", 0.8289, 0.3473, 0.6057], ["Nb", 0.8068, 0.0028, 0.943], ["O", 0.7937, 0.9897, 0.7714], ["Nb", 0.6587, 0.4644, 0.571], ["O", 0.8389, 0.6543, 0.5466], ["B", 0.7858, 0.7191, 0.6048], ["Nb", 0.4813, 0.3458, 0.6248], ["Nb", 0.1619, 0.181, 0.9437], ["Nb", 0.8374, 0.466, 0.9444], ["O", 0.6649, 0.6468, 0.5873], ["O", 0.117, 0.0102, 0.8597], ["O", 0.914, 0.2316, 0.8857], ["Nb", 0.0122, 0.3292, 0.8552], ["O", 0.4937, 0.078, 0.9146], ["O", 0.8102, 0.1331, 0.969], ["O", 0.2803, 0.3298, 0.9204], ["O", 0.3146, 0.1616, 0.6183], ["O", 0.1611, 0.6942, 0.7931], ["Nb", 0.2674, 0.1213, 0.5827], ["Nb", 0.5025, 0.6737, 0.5699], ["O", 0.8629, 0.5172, 0.5814], ["O", 0.5458, 0.8388, 0.5871], ["Nb", 0.9269, 0.9463, 0.77], ["O", 0.7074, 0.5198, 0.9273], ["O", 0.8667, 0.3589, 0.6368], ["Nb", 0.1488, 0.4858, 0.5694], ["O", 0.1611, 0.3549, 0.5454], ["O", 0.5498, 0.6566, 0.6717], ["O", 0.3457, 0.6613, 0.5453], ["O", 0.3292, 0.8955, 0.8738], ["Nb", 0.3262, 0.5192, 0.8978], ["O", 0.6762, 0.8269, 0.9693], ["Nb", 0.0272, 0.721, 0.5718], ["O", 0.6901, 0.1538, 0.5934], ["O", 0.0208, 0.1793, 0.8401], ["O", 0.0427, 0.7092, 0.841], ["Nb", 0.6791, 0.0233, 0.5688]]}, "definitions": "The barrier for holes is the channel's valence edge less the insulator's, and that for electrons is the insulator's conduction edge less the channel's. By our own rule, the glass's valence edge passes over one filled level for every 20 anions, which in oxides usually puts it 0.2 to 0.7 eV under the highest, and with nitrogen can put it further. Its conduction edge passes over up to as many empty levels that are spread over fewer than ten atoms.", "run_times": ["r²SCAN and HSE06 on the channel's crystal (8 atoms): 8 s on 16 vCPUs (Intel Xeon).", "melt, quench and vibrations of the glass with PET-MAD, 6 runs (102 atoms): 2,247 to 5,126 s each on 4 vCPUs (AMD EPYC).", "r²SCAN relaxation of the glass in the DFT code, 6 runs (102 atoms): 232 to 1,225 s each on 16 vCPUs (AMD EPYC, Intel Xeon).", "levels of the glass in the DFT code, once with HSE06 and twice with dielectric-dependent PBE0, 6 runs (102 atoms): 323 to 608 s each on 16 vCPUs (AMD EPYC, Intel Xeon).", "melt and quench of the insulator on the channel with PET-MAD, 10 runs (275 atoms): 744 to 1,250 s each on 16 vCPUs (AMD EPYC, Intel Xeon).", "r²SCAN relaxation of the stack in the DFT code, 10 runs (371 atoms): 296 to 880 s each on 16 vCPUs (Intel Xeon)."]}